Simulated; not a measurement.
{"formula": "Ba2(HF)3(AsF6)(BF4)2F", "space_group": "P6_3/mmc", "property": "spin–orbit splittings at the band edges", "method": {"name": "r²SCAN with spin–orbit coupling", "program": "dft", "known_error": "In our tests on 11 semiconductors with no atom heavier than tellurium, r²SCAN's split-off energies were typically 5% under the measured ones (in Carrier and Wei, arXiv:cond-mat/0403409), while its gaps are usually too narrow, and its spin splittings have had only one test against measurement (Sakano et al., arXiv:1205.3005)."}, "notes": ["The bands, and so the gap, were made self-consistent with spin–orbit coupling, with no atom moved.", "The crystal has an inversion, which with time reversal keeps every level twofold, so no band's spins are split.", "The remaining notes are on the crystal's structure and ground state.", "The gap of a halide in r²SCAN is typically 25 to 35% too narrow, by our tests."], "structure": {"cell": {"a": 6.92, "c": 17.444}, "sites": [["Ba", "4f", "1/3", "2/3", 0.1236], ["B", "4f", "1/3", "2/3", 0.6105], ["As", "2a", 0, 0, 0], ["H", "6h", 0.1124, 0.2248, 0.25], ["F", "2b", 0, 0, 0.25], ["F", "4f", "1/3", "2/3", 0.5296], ["F", "6h", 0.1959, 0.3918, 0.25], ["F", "12k", 0.1182, 0.2364, 0.0577], ["F", "12k", 0.4435, 0.887, 0.6367]], "relaxed_in": "r²SCAN", "starting_structure": "a calculated one from the Materials Project"}, "values": {"r²SCAN_gap_without_the_coupling_eV": 6.64, "r²SCAN_gap_with_the_coupling_eV": 6.64, "valence_top_at": "Γ", "conduction_bottom_at": "Γ", "valence_spin_splitting_meV": 0, "valence_spin_splitting_coefficient_α_eV_Å": 0, "conduction_spin_splitting_meV": 0, "conduction_spin_splitting_coefficient_α_eV_Å": 0}, "ground_state": {"method": "r²SCAN", "program": "dft", "energy_above_hull_meV_per_atom": 0, "magnetic_order": "none"}, "notes_on_the_results": {"notes": ["Without the coupling, neither edge is a threefold level that lies clear of the other bands, so no split-off energy is given."]}, "run_times": {"this_property": ["r²SCAN+SOC single point with band energies (52 atoms, 32 k-points, with a search for the band edges over many further k-points): 44 s on 16 vCPUs (AMD EPYC)."]}}